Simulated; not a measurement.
{"subject": "Diffusion of one Sb adatom at an A step (with a square microfacet) of Mg(0001)", "series": ["Adatoms at an A step (with a square microfacet) of Mg(0001), in which the adatom changes", "Sb adatoms at an A step (with a square microfacet) of metals' close-packed faces, in which the substrate's metal changes"], "substrate": "The cell has Mg₁₀₈ and one adatom, in 9.53 × 22.60 Å at 90°, and is 26.3 Å high. It was cut from the hcp crystal (a = 3.177 Å in r²SCAN+rVV10, and r²SCAN+rVV10's c/a of 1.618), with close-packed rows along x, and its lowest 54 atoms are held. The slab is the vicinal (1 0 -1 8) face, whose straight steps have no kinks and lie only four or five rows apart. The clean slab was relaxed in each semilocal method, also from one random shake, which found nothing lower by over 0.02 eV. No other reconstruction was tried, whatever the real face does.", "method": {"r²SCAN+rVV10": "Plane-wave PAW in the DFT code, with a cutoff of 450 eV (the middle of a smooth one), 4 × 2 k-points shifted off Γ, Gaussian smearing of 0.15 eV extrapolated to zero, and a dipole correction. Sites and saddles were run without spin, unless a test of each found a lower magnetic state. Each site and saddle is converged to 0.03 eV/Å on DFT's own forces, and each saddle's DFT curvature along its path is negative or nearly zero, unless a doubt says otherwise. Forces had an SCF tolerance of 1e-6 eV an atom, which is looser than the default. Each energy had the default, and the program's search for lower electronic states.", "PBEsol": "Converged in the same way at its own lattice constant (-0.0%), with a cutoff of 420 eV. Its points began at r²SCAN+rVV10's, and it had no search of its own for other sites or paths.", "RPBE": "Converged in the same way at its own lattice constant (+1.7%), with a cutoff of 420 eV. Its points began at r²SCAN+rVV10's, and it had no search of its own for other sites or paths.", "search": "The learned potential PET-MAD-S v1.6.0, corrected to this case's 33 r²SCAN+rVV10 points, proposed the structures. From 22 unlike places it found 7 sites and traced 5 paths between sites, and 2 exchanges with one surface atom, of which DFT followed the lowest if it came within about 0.6 eV of the hops. Every energy here is DFT's, but which sites a saddle joins, and the stability of each point in other directions, rest on that corrected potential.", "left_out": "The energies have no zero-point or thermal part, and no spin–orbit coupling. The cell is neutral, and the surface has no defects but those named."}, "known_errors": ["Against 5 measured barriers along steps, r²SCAN+rVV10's median error is 35% (0.27 eV), and against 10 measured Ehrlich–Schwoebel barriers it is 0.15 eV (120% of their mean size), with 0.68 eV the worst. PBEsol's are 39% and 136%, and RPBE's 30% and 98%. Always guessing the median measured value would err by 18% and 0.05 eV (44%), so both miss our marks. It was noticed afterwards that one measured descent probably counts from a trap at the step's brink. Counted so, r²SCAN+rVV10's median error falls to 0.10 eV (85%), which still misses. Real steps have kinks, at which descent can be easier. On flat faces, mostly of metals, r²SCAN+rVV10's barriers have a median error of 26% against 87 measurements, which misses our mark of 20%.", "Against 26 measured adsorption energies of metal atoms, nearly all on metals, r²SCAN+rVV10's median error is 26% (0.53 eV; always guessing the measured median gives 15%), and it binds too strongly in 21. That misses our mark of 10%.", "A harder search from other starts, begun on another potential, was made for 7 random cases of this sort (1 slower one had not ended, and may do worse). It changed none of 27 barriers by over 0.03 eV, and 1 more had a value in only one of the searches. Rearranged structures are only met by chance, and it met one over 0.1 eV below the usual search's lowest in none of those cases.", "In 4 random cases at steps, one more layer with a finer k-mesh and more vacuum changed barriers by a mean of 0.02 eV (4% of their mean size) and at most 0.05 eV, and adsorption energies by a mean of 0.01 eV (1% or less of their mean size) and at most 0.01 eV. It changed one case's Ehrlich–Schwoebel barriers by more, from +0.09 to -0.06 eV by a hop, and from -0.07 to -0.16 by exchange. Wider terraces weren't tried. "], "meanings": "An adsorption energy is from the clean slab and the free atom, and is negative where the atom binds. The terrace's hop runs along the step, between the first and second rows behind the edge's own. A barrier for descending counts from the lowest site at the brink, or from the terrace's if the brink has none. An Ehrlich–Schwoebel barrier is the descent's saddle less that of the terrace's hop. In an exchange the adatom takes the place of an atom of the edge, and pushes it out to the step's foot. Exchange on the terrace and along the foot isn't covered, though on some (100) faces it is the terrace's easier move.", "energies_eV": {"barrier for hopping along the step's foot": {"r²SCAN+rVV10": 0.638, "PBEsol": 0.548, "RPBE": 0.525}, "barrier for descending by a hop": {"r²SCAN+rVV10": 0.879, "PBEsol": 0.848, "RPBE": 0.737}, "Ehrlich–Schwoebel barrier, by a hop": {"r²SCAN+rVV10": 0.475, "PBEsol": 0.49, "RPBE": 0.387}, "barrier for descending by exchange": {"r²SCAN+rVV10": 0.196, "PBEsol": 0.154, "RPBE": 0.231}, "Ehrlich–Schwoebel barrier, by exchange": {"r²SCAN+rVV10": -0.208, "PBEsol": -0.204, "RPBE": -0.119}, "energy at the step's foot, from the terrace": {"r²SCAN+rVV10": -0.886, "PBEsol": -0.806, "RPBE": -0.695}, "adsorption energy at the step's foot": {"r²SCAN+rVV10": -4.069, "PBEsol": -4.218, "RPBE": -3.432}}, "agreement_between_methods": ["The barrier for hopping along the step's foot spans 0.113 eV among these 3 methods, or 20% of their mean size.", "The adsorption energy at the step's foot spans 0.786 eV among these 3 methods, or 20% of their mean size.", "Of descent by a hop and descent by exchange, descent by exchange is lower in r²SCAN+rVV10, PBEsol and RPBE.", "They agree on the sign of each energy that more than one of them gives."], "rates_per_second": {"about": "At 25, 100, 250 and 400 °C, for crossing one copy of that saddle from the site that its barrier counts from, by transition-state theory with no tunnelling or recrossing. Every method takes r²SCAN+rVV10's prefactors, which treat the adatom alone, on a held slab, as a quantum harmonic oscillator. The prefactors haven't been checked against measurements, and an error of 0.1 eV in a barrier changes a rate 49-fold at 25 °C and 5.6-fold at 400 °C.", "hopping on the terrace": {"prefactor": "2.0e12, 2.0e12, 2.0e12, 2.0e12 (from vibrations of 1.7, 2.6 and 3.6 THz at the site, and 2.3 and 3.6 THz across the saddle)", "r²SCAN+rVV10": "1.1e8, 7.7e8, 7.3e9, 2.5e10", "PBEsol": "3.3e8, 1.9e9, 1.4e10, 4.2e10", "RPBE": "5.1e8, 2.7e9, 1.8e10, 5.0e10", "fastest_over_slowest": "4.7, 3.5, 2.4, 2"}, "hopping along the step's foot": {"prefactor": "2.3e12, 2.3e12, 2.3e12, 2.3e12 (from vibrations of 2.6, 2.7 and 2.9 THz at the site, and 2.6 and 3.3 THz across the saddle)", "r²SCAN+rVV10": "3.8e1, 5.6e3, 1.7e6, 3.9e7", "PBEsol": "1.3e3, 9.2e4, 1.2e7, 1.8e8", "RPBE": "3.1e3, 1.9e5, 2.0e7, 2.7e8", "fastest_over_slowest": "81, 34, 12, 7"}, "descending by a hop": {"prefactor": "1.7e12, 1.7e12, 1.7e12, 1.7e12 (from vibrations of 1.9, 2.9 and 3.4 THz at the site, and 3.2 and 3.4 THz across the saddle)", "r²SCAN+rVV10": "2.3e-3, 2.3e0, 5.7e3, 4.4e5", "PBEsol": "7.8e-3, 5.9e0, 1.1e4, 7.5e5", "RPBE": "5.8e-1, 1.9e2, 1.3e5, 5.1e6", "fastest_over_slowest": "2.5e2, 83, 23, 12"}, "descending by exchange": {"prefactor": "2.0e12, 2.0e12, 2.0e12, 2.0e12 (assumed to be that for hopping on the terrace, so these rates may be tenfold off or more)", "note": "The barrier is under 3 kT from 400 °C in PBEsol. The motion is then no longer by separate hops, and the rate is only a scale.", "r²SCAN+rVV10": "9.5e8, 4.4e9, 2.5e10, 6.7e10", "PBEsol": "4.9e9, 1.6e10, 6.4e10, 1.4e11", "RPBE": "2.4e8, 1.5e9, 1.2e10, 3.6e10", "fastest_over_slowest": "20, 11, 5.5, 3.8"}}, "sites_and_saddles_in_r²SCAN+rVV10": {"terrace site": {"nearest_neighbours_A": "2 Mg at 2.75, 1 Mg at 2.94, 1 Mg at 3.13", "distance_beyond_the_edge's_row_A": -5.6, "height_over_the_edge's_row_A": 2.05, "most_displaced_atom_of_the_slab": "Mg, by 0.43 Å", "adatom's_Hirshfeld_moment_muB": 0.0, "change_in_the_work_function_eV": 0.15, "atoms_around_the_adatom_A": "Sb 0.00 0.00 0.00; Mg -1.76 0.67 -2.01; Mg 1.75 0.67 -2.01; Mg 0.00 -1.96 -2.20; Mg 0.00 2.98 -0.97; Mg 3.22 -2.00 -2.46; Mg -3.23 -2.00 -2.46"}, "saddle on the terrace": {"nearest_neighbours_A": "1 Mg at 2.73, 1 Mg at 2.82, 1 Mg at 2.86", "distance_beyond_the_edge's_row_A": -4.57, "height_over_the_edge's_row_A": 2.07, "most_displaced_atom_of_the_slab": "Mg, by 0.29 Å", "adatom's_Hirshfeld_moment_muB": 0.0, "change_in_the_work_function_eV": 0.18, "adatom's_rough_share_of_the_motion_along_the_path": 0.62, "atoms_around_the_adatom_A": "Sb 0.00 0.00 0.00; Mg -1.33 -0.37 -2.35; Mg 0.48 2.38 -1.42; Mg 1.98 -0.30 -2.04; Mg -2.68 2.26 -1.35; Mg 0.37 -2.97 -2.61"}, "site at the brink": {"energy_over_the_terrace_site_eV": -0.153, "nearest_neighbours_A": "1 Mg at 2.74, 1 Mg at 2.79, 1 Mg at 2.89, 1 Mg at 3.14", "distance_beyond_the_edge's_row_A": -0.91, "height_over_the_edge's_row_A": 1.89, "most_displaced_atom_of_the_slab": "Mg, by 0.66 Å", "adatom's_Hirshfeld_moment_muB": 0.0, "change_in_the_work_function_eV": 0.22, "atoms_around_the_adatom_A": "Sb 0.00 0.00 0.00; Mg 1.09 1.91 -1.64; Mg -0.86 -1.44 -2.23; Mg -2.18 1.22 -1.46; Mg 2.20 -1.10 -1.95; Mg -0.68 1.20 -4.25"}, "saddle of the descent by a hop": {"energy_over_the_terrace_site_eV": 0.727, "nearest_neighbours_A": "2 Mg at 2.66", "distance_beyond_the_edge's_row_A": 1.15, "height_over_the_edge's_row_A": 1.57, "most_displaced_atom_of_the_slab": "Mg, by 0.22 Å", "adatom's_Hirshfeld_moment_muB": 0.0, "change_in_the_work_function_eV": 0.34, "adatom's_rough_share_of_the_motion_along_the_path": 0.85, "atoms_around_the_adatom_A": "Sb 0.00 0.00 0.00; Mg -1.80 -0.73 -1.82; Mg 1.80 -0.73 -1.82; Mg 0.00 -3.28 -2.17; Mg -1.58 1.82 -3.65; Mg 1.59 1.82 -3.65"}, "saddle of the descent by exchange": {"energy_over_the_terrace_site_eV": 0.043, "nearest_neighbours_A": "1 Mg at 2.77, 1 Mg at 2.80, 1 Mg at 2.83, 1 Mg at 2.98", "distance_beyond_the_edge's_row_A": -0.49, "height_over_the_edge's_row_A": 1.04, "most_displaced_atom_of_the_slab": "Mg, by 1.79 Å, with its neighbours 1 Sb at 2.77, 1 Mg at 2.84, 1 Mg at 2.96, 1 Mg at 3.16, 1 Mg at 3.28 Å", "adatom's_Hirshfeld_moment_muB": 0.0, "change_in_the_work_function_eV": 0.09, "adatom's_rough_share_of_the_motion_along_the_path": 0.49, "atoms_around_the_adatom_A": "Sb 0.00 0.00 0.00; Mg -1.37 2.27 -0.79; Mg 1.18 -2.09 -1.44; Mg 2.64 0.69 -0.74; Mg -1.96 -1.75 -1.39; Mg 0.87 0.59 -3.24; Mg -3.92 0.76 -0.81; Mg -2.20 0.64 -3.51"}, "site at the step's foot": {"energy_over_the_terrace_site_eV": -0.886, "nearest_neighbours_A": "2 Mg at 2.88, 2 Mg at 2.92, 1 Mg at 3.02", "distance_beyond_the_edge's_row_A": 2.59, "height_over_the_edge's_row_A": -0.25, "most_displaced_atom_of_the_slab": "Mg, by 0.18 Å", "adatom's_Hirshfeld_moment_muB": 0.0, "change_in_the_work_function_eV": 0.08, "atoms_around_the_adatom_A": "Sb 0.00 0.00 0.00; Mg 1.67 -0.01 -2.35; Mg -1.67 -0.01 -2.35; Mg 1.62 -2.41 -0.30; Mg -1.62 -2.41 -0.31; Mg 0.00 2.62 -1.51; Mg 0.00 -2.70 -3.01"}, "saddle along the step's foot": {"energy_over_the_terrace_site_eV": -0.249, "nearest_neighbours_A": "1 Mg at 2.77, 2 Mg at 2.93, 1 Mg at 2.95", "distance_beyond_the_edge's_row_A": 3.33, "height_over_the_edge's_row_A": -0.37, "most_displaced_atom_of_the_slab": "Mg, by 0.40 Å", "adatom's_Hirshfeld_moment_muB": 0.0, "change_in_the_work_function_eV": 0.12, "adatom's_rough_share_of_the_motion_along_the_path": 0.74, "atoms_around_the_adatom_A": "Sb 0.00 0.00 0.00; Mg 0.00 -0.79 -2.65; Mg 1.59 1.88 -1.59; Mg -1.59 1.88 -1.59; Mg 0.00 -2.93 -0.40; Mg 3.17 -0.78 -2.26; Mg -3.17 -0.78 -2.26"}}, "clean_surface": {"work_function_eV": {"r²SCAN+rVV10": 3.79, "PBEsol": 3.72, "RPBE": 3.6}}, "free_atom": {"moment_muB": {"r²SCAN+rVV10": 3.0, "PBEsol": 3.0, "RPBE": 3.0}}, "run_times": ["r²SCAN+rVV10 relaxation of a bulk metal in the DFT code (2 atoms): 15 s on 8 vCPUs (AMD EPYC).", "r²SCAN+rVV10 relaxation of a clean slab (108 atoms): 662 s on 16 vCPUs (Intel Xeon 6975P-C).", "search for sites and paths on the learned potential PET-MAD-S v1.6.0 (109 atoms): 289 s on 8 vCPUs (Intel Xeon).", "r²SCAN+rVV10 single points that steer the search in the DFT code, 6 runs (109 atoms): 10 to 25 s each on one H100.", "search for sites and paths on the learned potential PET-MAD-S v1.6.0, corrected to the DFT points so far, 3 runs (109 atoms): 147 to 598 s each on 8 vCPUs (AMD EPYC, Intel Xeon).", "r²SCAN+rVV10 points that settle a minimum, and its search for lower states, in the DFT code, 3 runs (109 atoms): 31 to 40 s each on one H100.", "r²SCAN+rVV10 points that settle a saddle, and its search for lower states, in the DFT code, 5 runs (109 atoms): 37 to 43 s each on one H100.", "r²SCAN+rVV10 single point of a clean slab, with the search for lower states, in the DFT code (108 atoms): 617 s on 16 vCPUs (AMD EPYC).", "r²SCAN+rVV10 states of a free atom in the DFT code (1 atoms): 40 s on 8 vCPUs (AMD EPYC).", "r²SCAN+rVV10 single points for the adatom's vibrations in the DFT code, 6 runs (109 atoms): 20 to 34 s each on one H100.", "PBEsol relaxation of a bulk metal in the DFT code (2 atoms): 7 s on 8 vCPUs (AMD EPYC).", "PBEsol relaxation of a clean slab, 2 runs (108 atoms): 31 to 399 s each on 16 vCPUs (AMD EPYC, AMD EPYC 9755).", "PBEsol single point of a clean slab, with the search for lower states, in the DFT code (108 atoms): 446 s on 16 vCPUs (Intel Xeon 6975P-C).", "PBEsol states of a free atom in the DFT code (1 atoms): 12 s on 8 vCPUs (AMD EPYC).", "PBEsol points that settle a minimum, and its search for lower states, in the DFT code, 3 runs (109 atoms): 25 to 44 s each on one H100.", "PBEsol points that settle a saddle, and its search for lower states, in the DFT code, 5 runs (109 atoms): 26 to 73 s each on one H100.", "RPBE relaxation of a bulk metal in the DFT code (2 atoms): 7 s on 8 vCPUs (AMD EPYC).", "RPBE relaxation of a clean slab, 2 runs (108 atoms): 67 to 487 s each on 16 vCPUs (Intel Xeon).", "RPBE single point of a clean slab, with the search for lower states, in the DFT code (108 atoms): 505 s on 16 vCPUs (AMD EPYC 9755).", "RPBE states of a free atom in the DFT code (1 atoms): 14 s on 8 vCPUs (AMD EPYC).", "RPBE points that settle a minimum, and its search for lower states, in the DFT code, 3 runs (109 atoms): 27 to 67 s each on one H100.", "RPBE points that settle a saddle, and its search for lower states, in the DFT code, 5 runs (109 atoms): 28 to 77 s each on one H100."]}